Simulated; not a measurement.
{"formula": "La3AgZn8", "space_group": "R3m", "property": "relaxed structure and formation energy", "method": {"name": "r²SCAN", "program": "dft", "known_error": "On alloys and other crystals with few anions or none in our tests, it missed measured formation enthalpies by 0.05 eV per atom and volumes by 1.5% on average. Its competing phases and elements may have used any of our builds. Put on one zero, their energies agreed within 0.13 meV per atom in nine of ten, but about one magnetic run in fifty ended in another state."}, "notes": ["A learned potential took the relaxation's first steps, and DFT finished it. No distortion of lower symmetry was looked for, except any that an order of spins or orbitals brings, so the crystal may be unstable against one.", "The hull is built from a list of measured and predicted phases of these elements, in the same method. Most of those were relaxed by a learned potential and then loosely by DFT, which in a few left the potential's cell as it was.", "In our tests the cohesive energies of 22 transition metals missed by 0.4 eV per atom on average, and a compound carries its elements' errors in proportion.", "The states at the Fermi level are averaged over about 0.1 eV.", "A label such as La1 counts that element's sites, in the structure's order.", "The formation energy is relative to double hcp La, fcc Ag and hcp Zn.", "Our list of phases has no other structure of this formula, so none was compared."], "structure": {"cell": {"a": 5.484, "c": 27.422}, "sites": [["La", "3a", 0, 0, 0], ["La", "3a", 0, 0, 0.1272], ["La", "3a", 0, 0, 0.5075], ["Ag", "3a", 0, 0, 0.6292], ["Zn", "3a", 0, 0, 0.314], ["Zn", "3a", 0, 0, 0.8176], ["Zn", "9b", 0.166, 0.834, 0.9006], ["Zn", "9b", 0.1667, 0.8333, 0.3974]], "relaxed_in": "r²SCAN", "before_relaxation": {"source": "a calculated one from the Alexandria database", "space_group": "R3m", "cell": {"a": 5.562, "c": 27.343}, "sites": [["La", "3a", 0, 0, 0], ["La", "3a", 0, 0, 0.1267], ["La", "3a", 0, 0, 0.5078], ["Ag", "3a", 0, 0, 0.6318], ["Zn", "3a", 0, 0, 0.3141], ["Zn", "3a", 0, 0, 0.816], ["Zn", "9b", 0.1652, 0.8348, 0.8998], ["Zn", "9b", 0.1668, 0.8332, 0.3978]]}}, "values": {"formation_energy_eV_per_atom": -0.263, "energy_above_hull_meV_per_atom": 108, "cohesive_energy_eV_per_atom": 2.47, "band_gap_eV": 0.0, "states_at_fermi_level_per_eV_per_atom": 0.46, "unenhanced_sommerfeld_coefficient_mJ_per_K2_per_mol_of_atoms": 1.09, "density_g_per_cm3": 7.31, "volume_Å3_per_atom": 19.84, "magnetic_order": "none", "dimensions_of_bonding": 3, "is_polar": true, "nearest_neighbours_Å": {"Zn–Zn": 2.71, "La–Zn": 3.15, "Ag–Zn": 3.2}, "neighbours": {"La1": "12 Zn (3 at 3.15, 3 at 3.21 and 6 at 3.26 Å), 3 Ag at 3.33 Å and 1 La at 3.49 Å", "La2": "12 Zn (3 at 3.23, 6 at 3.24 and 3 at 3.33 Å) and 4 La (3 at 3.42 and 1 at 3.49 Å)", "La3": "12 Zn (6 at 3.19, 3 at 3.23 and 3 at 3.41 Å), 1 Ag at 3.34 Å and 3 La at 3.42 Å", "Ag": "12 Zn (6 at 3.20 and 6 at 3.23 Å) and 4 La (3 at 3.33 and 1 at 3.34 Å)", "Zn1": "6 Zn (3 at 2.71 and 3 at 2.78 Å), 3 Ag at 3.20 Å and 3 La at 3.21 Å [icosahedron]", "Zn2": "6 Zn (3 at 2.77 and 3 at 2.86 Å) and 6 La at 3.23 Å [icosahedron]", "Zn3": "6 Zn at 2.71 to 2.77 Å, 4 La (1 at 3.15, 2 at 3.19 and 1 at 3.33 Å) and 2 Ag at 3.23 Å [icosahedron]", "Zn4": "6 Zn (4 at 2.74, 1 at 2.78 and 1 at 2.86 Å), 1 Ag at 3.20 Å and 5 La (2 at 3.24, 2 at 3.26 and 1 at 3.41 Å) [icosahedron]"}, "lowest_mixture_of_other_formulas": [{"formula": "LaZn4", "space_group": "Cmcm", "share_of_atoms": 0.625, "formation_energy_eV_per_atom": -0.372, "structure_is_from": "the Materials Project"}, {"formula": "LaAgZn", "space_group": "Imm2", "share_of_atoms": 0.25, "formation_energy_eV_per_atom": -0.352, "structure_is_by_analogy": true}, {"formula": "LaZn2", "space_group": "Imma", "share_of_atoms": 0.125, "formation_energy_eV_per_atom": -0.4, "structure_is_from": "the Materials Project"}], "energy_above_that_mixture_meV_per_atom": 108}, "notes_on_the_results": {"notes": ["No lower state came from starting with parallel or opposed spins."]}, "run_times": {"relaxation_and_ground_state": ["The learned potential PET-MAD, first guess at the structure, which DFT may not use (12 atoms): 13 s on 4 vCPUs (AMD EPYC).", "r²SCAN single point, 9 runs (12 atoms): from 15 s (196 k-points, light settings) to 29 s (196 k-points, spin-polarised, light settings) on 4 vCPUs (AMD EPYC), summing to 3.4 min.", "r²SCAN single point, 2 runs (24 atoms, 98 k-points, spin-polarised, light settings): 18 to 22 s each on 16 vCPUs (AMD EPYC).", "r²SCAN relaxation (12 atoms, 196 k-points, 7 steps): 18 s on 16 vCPUs (AMD EPYC).", "r²SCAN single point with band energies (12 atoms, 196 k-points, bands at 98 k-points): 16 s on 16 vCPUs (AMD EPYC).", "Together these used 34 vCPU-minutes."]}}